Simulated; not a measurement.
{"formula": "Y3Au2In", "space_group": "P4/mmm", "property": "surface energy and work function", "of": {"face": "(1 0 3)", "termination": "Y, with YAu2In at 0.12 Å beneath it as cut"}, "method": {"name": "r²SCAN on a slab", "program": "dft", "known_error": "In our r²SCAN tests, work functions were 0.2 eV too low on average and up to 0.7 (37 faces of 16 crystals), and five elements' mean surface energies within 21% of measurement; compounds' are untested."}, "notes": ["The surface stress is rough: in our test on one face of a metal, it went from 0.8 to 1.9 N/m with the mesh and the thickness.", "The cut breaks 14.3 Y–Au (3.08 to 3.14 Å), 8.9 Y–Y (3.55 to 3.61 Å), 7.1 Y–In (3.26 Å), 3.6 Au–Au (3.61 Å) and 1.8 In–In (3.61 Å) bonds per nm², for the two new faces together.", "The slab is bare and stoichiometric. A learned potential (PET-OMat) chose its cut and starting positions, from which r²SCAN relaxed it. A reconstruction may have been missed, and no other thickness was tried.", "The values leave out spin–orbit coupling."], "values": {"surface_energy_J_per_m2": 1.01, "work_function_eV": 3.57, "tensile_surface_stress_averaged_over_directions_N_per_m": 1.5, "outer_atoms_move_out_from_slab_middle_A": {"Y": 0.08}}, "structure": {"cell": {"a": 3.608, "c": 11.165}, "sites": [["Y", "1a", 0, 0, 0], ["Y", "2g", 0, 0, 0.3176], ["Au", "2h", 0.5, 0.5, 0.1634], ["In", "1d", 0.5, 0.5, 0.5]], "relaxed_in": "r²SCAN", "starting_structure": "a calculated one from the Alexandria database", "slab": {"atoms": 30, "thickness_A": 13.0, "surface_cell": {"a": 3.61, "b": 15.55, "gamma": 90.0}}}, "ground_state": {"method": "r²SCAN", "program": "dft", "energy_above_hull_meV_per_atom": 33, "magnetic_order": "none"}, "run_times": {"this_property": ["The learned potential PET-OMat, first guess at the structure, which DFT may not use (6 atoms): 10 s on 4 vCPUs (AMD EPYC).", "The learned potential PET-OMat, screening and relaxations of candidate slabs, 3 runs (at most 112 atoms): from 18 s (1 face) to 3.6 min (14 faces) on 16 vCPUs, summing to 4.7 min.", "r²SCAN relaxation in a fixed cell, 3 runs (cell with vacuum): from 68 s (30 atoms, 30 k-points, 5 steps) to 88 s (48 atoms, 20 k-points, 5 steps) on 16 vCPUs (Intel Xeon), summing to 3.8 min.", "r²SCAN relaxation in a fixed cell (6 atoms, 100 k-points, cell with vacuum, 4 steps): 22 s on 4 vCPUs (Intel Xeon).", "r²SCAN single point, 4 runs: from 28 s (30 atoms, 60 k-points, cell with vacuum) to 65 s (24 atoms, 75 k-points, cell with vacuum) on 16 vCPUs, summing to 3.3 min.", "r²SCAN single point, 4 runs (6 atoms): from 38 s (1,350 k-points) to 96 s (1,560 k-points) on 4 vCPUs (Intel Xeon), summing to 3.9 min.", "Together these used 3.4 vCPU-hours.", "These runs were for 4 cuts of its faces together."]}}